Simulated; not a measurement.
{"material": "amorphous SiO₂/largely crystalline HfO₂ with an oxide layer of 75% Be and 25% Tb", "family": "dipole layers between amorphous silica and largely crystalline hafnia", "design": {"dopant": "Be", "codopant": "Tb", "share": 25}, "added_cations_1e14_per_cm2": {"Be": 5.44, "Tb": 1.81}, "method": "Learned potentials made this structure. NEP89 quenched the two films, and PET-MAD relaxed them, and then, with every mass set to 25 u, melted the middle of the stack at 5000 K, held it at 3200 K for 4.5 ps, cooled it to 1400 K in 9 ps and then to 100 K, and relaxed it. r²SCAN in our DFT code at 500 eV (PAW, Γ point, dipole correction) then relaxed it for up to 12 steps, towards 0.12 eV/Å. Atoms tagged 0 stayed where the potentials put them, and those tagged 2 moved as one body. The undoped stacks' and crystalline oxides' values were calculated beforehand in our DFT code, with the same PAW files. A threshold shift is the vacuum step of a blank, which is the same stack with a layer of HfO₂, less this stack's. The learned potential is poor for open 4f shells, so it melted Y in place of Tb, and only the DFT relaxation tells the two apart. There Tb is trivalent, with its 4f electrons held in the core, so their levels are left out of the gap.", "check_against_measurements": "This method missed its check: for six elements, differences between mean shifts were 0.32 V off, where 0.25 was allowed and predicting no change gives 0.44. That supports a large change's direction, and not its size. The other quantities are unchecked. No measured shift was compared for Be. No measured shift was compared for Tb.", "limits": "There is no silicon channel, gate metal or fixed charge, and the layer was put at the interface by hand. The potentials have no explicit long-range electrostatics. PET-MAD's energies favour large dipoles more than r²SCAN's do, so it probably exaggerates differences between layers. The slab's free faces can set its gap. The melt's height is fixed by an assumed volume for each oxide, which the added thickness mostly repeats.", "note": "This is one small glass. Its step scatters from glass to glass by 0.6 to 1.2 V, depending on the layer, so only the mean of many is a prediction. A state's shares are as our DFT code divides it among the atoms, and another division would give other shares.", "caution": "Some of these results are doubtful; see the notes after them.", "zero_of_the_shifts": "The blank only adds HfO₂ to HfO₂, which should shift nothing, yet its vacuum step lies 0.26 ± 0.05 V from that of the stack with no layer, for an unknown cause. So the zero of these shifts is unsure by about that much, and those from the blank were mostly more negative than the measured ones. This layer's mean shift is negative from the blank and positive from the stack with no layer, so the calculation doesn't show which way it moves a threshold.", "threshold_shift_of_all_cells_V": {"mean": -0.131, "standard_error": 0.073, "cells": 128, "mean_from_the_stack_with_no_layer": 0.133}, "r2SCAN": {"vacuum_step_hafnia_less_silica_eV": -0.619, "slab_gap_eV": 4.498, "highest_filled_state_shares": {"O": 0.95, "Si": 0.0, "Hf": 0.05, "Be": 0.0, "Tb": 0.0}, "lowest_empty_state_shares": {"O": 0.43, "Si": 0.02, "Hf": 0.53, "Be": 0.01, "Tb": 0.01}, "threshold_shift_V": -0.999, "largest_force_left_eV_per_angstrom": 0.094, "dopants": {"Be": {"effective_coordination_number": 3.07, "oxygen_bond_angstrom": 1.578, "share_of_its_oxygens_on_Si": 0.4, "share_of_its_oxygens_on_Hf": 0.53}, "Tb": {"effective_coordination_number": 5.47, "oxygen_bond_angstrom": 2.305, "share_of_its_oxygens_on_Si": 0.25, "share_of_its_oxygens_on_Hf": 0.67}}, "Si_O_Si_bridges": 45, "oxygens_on_one_Si": 6, "O_O_bonds": 0}, "structure_from_the_learned_potentials": {"cell_angstrom": [10.5, 10.5, 28.0], "elements": "O O O O Si O Si O O O O O Si O O Si Si Si O Si Si O O O Si O Si O O Si O O O Si O O O O O Si Si O O Si O O O O O Si Si O O O O O O Si Si O Si O O O Si Si O O Si O O Si O O Hf Hf O O O O O O O O O Hf Hf O Hf O Hf Hf Hf Hf O O Hf O Hf O O O O O O O O Hf Hf O Hf Hf Hf O O O Hf O O O O O O Hf O Hf O O O O O O Hf Hf O O O Hf O O O O Hf Hf Be O O Be O O Be O Be O O Tb O Tb O Be Be", "tags": "10110000110111101011100100001110110111110001000101110100000011100101001011211212112221121211122221221211121222221122222121121111121221211112221211111111111111111", "positions_angstrom": [[2.42, 10.016, 11.922], [8.443, 6.073, 7.826], [9.351, 6.162, 12.616], [7.177, 7.98, 11.782], [9.724, 2.888, 8.307], [2.887, 0.908, 8.012], [4.263, 3.494, 6.98], [10.034, 6.24, 5.816], [0.811, 9.282, 10.074], [0.887, 1.67, 12.559], [4.219, 4.968, 6.313], [10.371, 6.506, 10.176], [3.521, 1.783, 9.212], [3.507, 5.349, 10.807], [4.956, 3.581, 12.181], [7.697, 0.242, 5.837], [2.252, 1.163, 11.987], [8.454, 5.959, 6.193], [7.123, 2.137, 10.35], [4.931, 2.08, 12.888], [4.089, 4.975, 12.304], [3.634, 6.554, 8.174], [2.22, 6.694, 6.01], [2.588, 1.822, 10.521], [1.938, 1.7, 6.925], [7.77, 4.581, 5.602], [6.352, 8.117, 6.097], [4.83, 7.526, 5.952], [8.068, 5.56, 10.269], [6.146, 0.853, 10.433], [8.846, 3.581, 11.756], [3.028, 2.708, 6.224], [8.91, 8.755, 8.986], [9.26, 5.736, 9.197], [8.655, 2.882, 7.12], [9.497, 1.958, 9.61], [5.467, 6.796, 10.191], [4.829, 6.532, 12.726], [9.081, 5.269, 15.245], [8.625, 2.143, 10.957], [7.491, 9.409, 8.48], [9.236, 10.458, 5.393], [0.541, 7.594, 7.911], [1.884, 8.725, 11.143], [6.641, 9.567, 5.364], [3.904, 3.24, 8.572], [10.012, 4.357, 8.942], [6.868, 10.009, 9.875], [6.643, 8.289, 7.679], [3.888, 6.621, 9.809], [8.304, 5.089, 11.8], [6.865, 5.437, 12.38], [7.672, 0.173, 7.471], [8.947, 1.048, 12.089], [0.144, 10.117, 7.678], [0.609, 8.67, 5.51], [5.844, 3.1, 6.809], [0.024, 8.908, 8.759], [0.727, 7.261, 6.31], [7.322, 1.73, 5.285], [0.325, 6.315, 11.747], [0.853, 9.499, 16.562], [3.036, 7.895, 10.373], [1.306, 0.767, 5.753], [0.179, 10.134, 6.048], [6.172, 6.792, 11.671], [0.671, 2.4, 7.726], [1.028, 7.735, 12.145], [3.73, 6.478, 6.577], [7.495, 7.1, 5.551], [4.88, 1.004, 9.501], [7.357, 3.101, 6.191], [10.091, 5.345, 19.055], [2.717, 7.541, 17.994], [7.331, 7.14, 22.287], [0.853, 3.532, 18.55], [7.396, 2.12, 16.007], [8.479, 1.89, 22.715], [4.893, 3.694, 16.605], [8.805, 3.641, 20.902], [4.365, 2.077, 19.138], [3.039, 7.156, 15.247], [3.229, 5.386, 22.712], [0.831, 3.637, 20.709], [0.792, 8.889, 22.668], [4.975, 0.341, 18.429], [0.86, 0.268, 18.314], [8.48, 8.888, 22.715], [8.452, 2.077, 17.724], [6.08, 3.642, 20.702], [4.953, 7.59, 14.761], [6.351, 10.453, 15.404], [2.705, 8.829, 16.555], [7.331, 3.64, 22.288], [3.235, 8.893, 22.711], [6.038, 8.891, 22.656], [4.671, 8.892, 21.182], [2.966, 10.24, 18.028], [9.922, 8.89, 21.193], [3.234, 1.89, 22.711], [1.149, 4.346, 14.973], [3.55, 3.64, 20.894], [6.786, 1.691, 18.637], [7.226, 9.479, 16.858], [5.131, 8.852, 18.976], [3.555, 7.14, 20.902], [1.96, 5.067, 17.949], [4.67, 1.892, 21.181], [7.334, 0.139, 22.288], [0.79, 1.891, 22.67], [9.922, 1.891, 21.194], [2.084, 3.638, 22.292], [8.933, 5.446, 17.267], [9.11, 8.032, 14.798], [8.803, 7.143, 20.897], [6.034, 5.391, 22.659], [2.084, 7.14, 22.292], [6.081, 7.138, 20.7], [0.833, 7.143, 20.708], [5.144, 1.076, 16.633], [3.554, 0.143, 20.895], [5.068, 5.446, 19.0], [5.684, 0.897, 11.996], [2.089, 0.14, 22.293], [10.349, 6.98, 16.988], [5.97, 7.16, 18.361], [1.718, 1.994, 17.793], [10.034, 1.925, 19.14], [4.438, 9.342, 15.582], [0.786, 5.394, 22.66], [5.501, 6.754, 16.425], [8.476, 5.393, 22.711], [4.668, 5.39, 21.184], [5.678, 3.558, 18.485], [6.038, 1.893, 22.655], [7.556, 4.141, 18.004], [9.465, 0.339, 17.307], [0.976, 6.945, 18.619], [7.916, 7.14, 17.868], [8.807, 0.14, 20.902], [0.833, 0.139, 20.713], [6.082, 0.139, 20.702], [9.212, 8.797, 16.862], [9.918, 5.393, 21.187], [10.161, 3.856, 15.233], [9.945, 3.574, 16.999], [3.21, 4.762, 13.626], [1.657, 4.569, 13.558], [5.594, 1.991, 14.333], [9.577, 2.596, 14.383], [8.372, 1.797, 14.844], [8.112, 0.331, 14.464], [5.573, 2.454, 15.859], [6.382, 8.866, 14.089], [3.394, 1.641, 13.018], [8.315, 9.27, 13.048], [10.351, 8.803, 18.92], [3.018, 5.011, 16.031], [1.08, 5.024, 12.213], [10.017, 1.847, 13.099], [9.223, 6.541, 14.43]]}, "structure_after_r2SCAN": {"cell_angstrom": [10.5, 10.5, 28.0], "elements": "O O O O Si O Si O O O O O Si O O Si Si Si O Si Si O O O Si O Si O O Si O O O Si O O O O O Si Si O O Si O O O O O Si Si O O O O O O Si Si O Si O O O Si Si O O Si O O Si O O Hf Hf O O O O O O O O O Hf Hf O Hf O Hf Hf Hf Hf O O Hf O Hf O O O O O O O O Hf Hf O Hf Hf Hf O O O Hf O O O O O O Hf O Hf O O O O O O Hf Hf O O O Hf O O O O Hf Hf Be O O Be O O Be O Be O O Tb O Tb O Be Be", "tags": "10110000110111101011100100001110110111110001000101110100000011100101001011211212112221121211122221221211121222221122222121121111121221211112221211111111111111111", "positions_angstrom": [[2.38, 9.949, 11.953], [8.443, 6.073, 7.826], [9.25, 6.12, 12.55], [7.064, 7.782, 11.682], [9.724, 2.888, 8.307], [2.887, 0.908, 8.012], [4.263, 3.494, 6.98], [10.034, 6.24, 5.816], [0.813, 9.261, 10.074], [0.766, 1.571, 12.422], [4.219, 4.968, 6.313], [10.283, 6.519, 10.162], [3.55, 1.768, 9.192], [3.249, 5.344, 10.751], [4.716, 3.546, 11.99], [7.697, 0.242, 5.837], [2.179, 1.091, 11.96], [8.454, 5.959, 6.193], [7.08, 2.13, 10.316], [4.758, 2.082, 12.744], [3.861, 4.927, 12.224], [3.634, 6.554, 8.174], [2.22, 6.694, 6.01], [2.656, 1.735, 10.522], [1.938, 1.7, 6.925], [7.77, 4.581, 5.602], [6.352, 8.117, 6.097], [4.83, 7.526, 5.952], [8.01, 5.435, 10.235], [6.107, 0.846, 10.356], [8.834, 3.499, 11.731], [3.028, 2.708, 6.224], [8.909, 8.762, 8.98], [9.211, 5.705, 9.202], [8.655, 2.882, 7.12], [9.466, 1.927, 9.575], [5.398, 6.538, 10.127], [4.716, 6.401, 12.618], [8.76, 5.187, 15.04], [8.582, 2.089, 10.914], [7.491, 9.409, 8.48], [9.236, 10.458, 5.393], [0.541, 7.594, 7.911], [1.87, 8.667, 11.142], [6.641, 9.567, 5.364], [3.904, 3.24, 8.572], [10.012, 4.357, 8.942], [6.877, 9.988, 9.892], [6.643, 8.289, 7.679], [3.807, 6.564, 9.794], [8.244, 4.987, 11.775], [6.786, 5.255, 12.348], [7.672, 0.173, 7.471], [8.845, 0.952, 12.015], [0.144, 10.117, 7.678], [0.609, 8.67, 5.51], [5.844, 3.1, 6.809], [0.024, 8.908, 8.759], [0.727, 7.261, 6.31], [7.322, 1.73, 5.285], [0.244, 6.269, 11.72], [0.429, 9.467, 16.267], [3.067, 7.909, 10.366], [1.306, 0.767, 5.753], [0.179, 10.134, 6.048], [6.081, 6.579, 11.608], [0.671, 2.4, 7.726], [1.014, 7.652, 12.104], [3.73, 6.478, 6.577], [7.495, 7.1, 5.551], [4.938, 0.989, 9.307], [7.357, 3.101, 6.191], [9.72, 5.303, 18.8], [2.305, 7.358, 17.42], [6.918, 7.07, 22.027], [0.518, 3.455, 18.308], [7.156, 2.109, 15.83], [8.066, 1.821, 22.455], [4.635, 3.718, 16.371], [8.392, 3.572, 20.642], [3.982, 1.992, 18.868], [2.722, 7.295, 14.777], [2.815, 5.317, 22.452], [0.418, 3.568, 20.449], [0.379, 8.82, 22.408], [4.612, 0.274, 18.136], [0.476, 0.194, 18.069], [8.067, 8.819, 22.455], [8.092, 2.032, 17.578], [5.666, 3.573, 20.442], [4.651, 7.648, 14.531], [6.053, 10.476, 15.182], [2.304, 8.855, 16.181], [6.918, 3.57, 22.028], [2.821, 8.824, 22.451], [5.625, 8.822, 22.396], [4.257, 8.823, 20.922], [2.562, 10.118, 17.757], [9.509, 8.821, 20.933], [2.82, 1.821, 22.451], [0.922, 4.4, 14.936], [3.137, 3.57, 20.634], [6.408, 1.609, 18.422], [6.814, 9.428, 16.653], [4.695, 8.771, 18.718], [3.142, 7.071, 20.642], [1.654, 5.007, 17.882], [4.257, 1.822, 20.922], [6.921, 0.069, 22.028], [0.376, 1.822, 22.41], [9.509, 1.822, 20.934], [1.671, 3.569, 22.032], [8.546, 5.379, 17.044], [8.76, 7.96, 14.614], [8.39, 7.074, 20.637], [5.62, 5.321, 22.399], [1.671, 7.07, 22.033], [5.668, 7.069, 20.44], [0.42, 7.073, 20.448], [4.832, 1.115, 16.383], [3.14, 0.073, 20.635], [4.643, 5.38, 18.733], [5.484, 0.89, 11.849], [1.675, 0.07, 22.034], [9.954, 6.917, 16.769], [5.56, 7.099, 18.141], [1.348, 1.904, 17.557], [9.69, 1.866, 18.908], [4.152, 9.367, 15.421], [0.373, 5.325, 22.4], [4.991, 6.676, 16.197], [8.063, 5.323, 22.452], [4.254, 5.32, 20.924], [5.314, 3.488, 18.262], [5.625, 1.823, 22.395], [7.206, 4.073, 17.841], [9.066, 0.276, 17.124], [0.615, 6.866, 18.356], [7.484, 7.064, 17.594], [8.393, 0.07, 20.642], [0.419, 0.07, 20.453], [5.668, 0.07, 20.442], [8.824, 8.755, 16.641], [9.505, 5.324, 20.928], [9.948, 3.804, 15.125], [9.613, 3.53, 16.799], [3.043, 4.719, 13.578], [1.491, 4.549, 13.547], [5.507, 2.048, 14.133], [9.439, 2.488, 14.295], [8.192, 1.729, 14.734], [7.902, 0.262, 14.371], [5.343, 2.493, 15.644], [6.044, 8.951, 13.797], [3.254, 1.603, 13.043], [8.074, 9.244, 12.877], [9.978, 8.732, 18.664], [2.843, 5.256, 16.018], [0.94, 4.939, 12.162], [9.917, 1.744, 13.038], [8.955, 6.473, 14.265]]}, "notes_on_the_results": {"known_limit": "Where our DFT code holds a lanthanide's 4f shell in the core, it uses pslibrary's PAW files with an added f projector. That projector was set by agreement with VASP, so a repeat in VASP isn't wholly independent. "}, "run_times": ["melt and quench of 2 cells with the learned potential PET-MAD, 64 runs (161 atoms): 2,638 to 6,477 s each on 4 vCPUs (AMD EPYC, Intel Xeon).", "r²SCAN relaxation in our DFT code, 128 runs (161 atoms): 132 to 972 s each on 16 vCPUs (AMD EPYC, Intel Xeon).", "HSE06 single point in our DFT code, 4 runs (161 atoms): 801 to 875 s each on 16 vCPUs (AMD EPYC, Intel Xeon)."]}